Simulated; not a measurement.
{"formula": "MoNi2Rh", "space_group": "Pmmn", "property": "plasma frequency and Fermi velocity", "method": {"name": "r²SCAN", "program": "The DFT code and BoltzTraP2 26.3.1", "known_error": "In our tests on 28 metals, its plasma frequencies missed the measured ones by 13% in the median and were mostly too high, most of all in the magnets Fe and FeSn, at 1.7 and 2.6 times the measured."}, "notes": ["BoltzTraP2 interpolated the bands from 2277 irreducible k-points. The sums over the Fermi surface are at 300 K, without spin–orbit coupling. The plasma frequency is Drude's, unscreened. All electrons are taken to have one mean free path λ, which isn't calculated. Correlations that make electrons heavier are left out."], "caution": "The crystal's structure or ground state is in some doubt; see the notes after the results.", "structure": {"origin_choice": 2, "cell": {"a": 4.245, "b": 5.167, "c": 4.533}, "sites": [["Mo", "2a", 0.25, 0.25, 0.1644], ["Ni", "4e", 0.25, 0.0001, 0.6542], ["Rh", "2b", 0.25, 0.75, 0.1653]], "relaxed_in": "r²SCAN", "starting_structure": "a calculated one from the Alexandria database"}, "values": {"plasma_frequency_eV": 3.6, "rms_fermi_velocity_1e5_m_per_s": 2.6, "resistivity_times_mean_free_path_1e-16_ohm_m2": 11.5, "lowest_plasma_frequency_eV": 2.78, "highest_plasma_frequency_eV": 4.46, "resistivity_times_mean_free_path_along_best_axis_1e-16_ohm_m2": 8.02, "resistivity_times_mean_free_path_along_worst_axis_1e-16_ohm_m2": 19.3}, "ground_state": {"method": "r²SCAN", "program": "dft", "energy_above_hull_meV_per_atom": 30, "magnetic_order": "none"}, "notes_on_the_results": {"notes": ["The plasma frequency is 4.46 eV along b, 3.35 along a and 2.78 along c, with a root mean square of 3.60. On their own k-mesh, these sums have 0.91 states per eV and atom at the Fermi level.", "The resistivity times λ is 8.02 × 10⁻¹⁶ Ω m² along b, 11.9 along a and 19.3 along c, with a harmonic mean of 11.5.", "The remaining notes are on the crystal's structure and ground state.", "The crystal lies 30 meV per atom above another structure of this formula, one built by analogy with a form of MoNi₂Ir, in space group Pnma."]}, "run_times": {"this_property": ["r²SCAN single point with band energies (8 atoms, 480 k-points, bands at 140 k-points): 28 s on 4 vCPUs (Intel Xeon).", "r²SCAN single point with band energies, 7 runs (8 atoms, 480 k-points): from 12 s (bands at 330 k-points) to 61 s (bands at 1,139 k-points) on 16 vCPUs, summing to 2.5 min.", "BoltzTraP2, band interpolation and Boltzmann transport, 4 runs (8 atoms, 6 bands): from 4 s (140 irreducible k-points) to 29 s (2,277 irreducible k-points) on 4 vCPUs (Intel Xeon), summing to 44 s.", "Together these used 46 vCPU-minutes."]}}